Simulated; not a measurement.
{"formula": "V2O3", "space_group": "P-1", "property": "electronic permittivity and Born charges", "method": {"name": "HSE06 perturbation theory, with the ions held, on the structure from r²SCAN+U (U = 1 eV on V), in its magnetic order", "program": "dft", "known_error": "In our tests of HSE06 on 15 magnetic insulators, beside four in which it gave no value or didn't finish, the electronic permittivity was typically 6% from the measured one, and no crystal's mean error was much over 10%, except in two compounds of Eu, whose values were 20 and 51% too high."}, "notes": ["The indices and the reflectance, at normal incidence, hold well below the gap and above the vibrations, and the polarisability is by Clausius and Mossotti's relation. A single permittivity is a mean over directions, and the single index and the reflectance follow from the mean electronic permittivity. The principal indices are listed lowest first, and the birefringence is their spread.", "Tensors have x along a and y in the plane of a and b, and a Born tensor is that of the atom at its site's listed position, with a row for each direction of the field. An element's sites are numbered in the structure's order.", "The structure's stability wasn't tested in HSE06.", "The remaining notes are on the crystal's structure and ground state.", "In our tests on oxides, the gap in r²SCAN with a U missed measured ones by 0.5 eV on average, and was about as often too wide as too narrow.", "r²SCAN+U can choose the wrong magnetic order, or give one to a crystal that really has none.", "With a U, an order of the d orbitals can distort a crystal far more than it really does."], "caution": "Some of these results are doubtful; see the notes after them.", "values": {"electronic_permittivity": 5.19, "refractive_index": 2.28, "principal_refractive_indices": [2.189, 2.232, 2.405], "birefringence": 0.216, "reflectance_below_the_gap": 0.152, "electronic_polarisability_Å3_per_formula_unit": 7.44, "electronic_permittivity_tensor": [[5.62, -0.32, 0.02], [-0.32, 5.14, -0.03], [0.02, -0.03, 4.8]], "born_charges_e": [{"site": "V1", "mean": 3.9, "tensor": [[3.37, -0.36, -0.19], [-0.16, 3.01, -0.23], [-0.27, -0.41, 5.31]]}, {"site": "V2", "mean": 3.41, "tensor": [[4.32, -0.39, 0.05], [-0.26, 3.57, 0.18], [0.02, 0.19, 2.34]]}, {"site": "V3", "mean": 3.29, "tensor": [[3.77, -0.14, -0.07], [-0.31, 3.62, -0.01], [0.09, 0.08, 2.47]]}, {"site": "O1", "mean": -2.35, "tensor": [[-2.8, 0.03, 0.75], [0.12, -2.08, -0.1], [0.85, -0.05, -2.18]]}, {"site": "O2", "mean": -2.34, "tensor": [[-2.48, 0.5, -0.24], [0.42, -2.37, 0.6], [-0.43, 0.68, -2.17]]}, {"site": "O3", "mean": -2.25, "tensor": [[-2.34, -0.02, -0.37], [-0.03, -2.46, -0.46], [-0.39, -0.59, -1.95]]}]}, "structure": {"cell": {"a": 5.074, "b": 5.084, "c": 5.579, "alpha": 90.75, "beta": 116.88, "gamma": 119.15}, "sites": [["V", "1a", 0, 0, 0], ["V", "1g", 0, 0.5, 0.5], ["V", "2i", 0.3848, 0.1937, 0.5726], ["O", "2i", 0.1048, 0.8895, 0.7237], ["O", "2i", 0.1737, 0.7894, 0.275], ["O", "2i", 0.4922, 0.6044, 0.7204]], "relaxed_in": "r²SCAN+U (U = 1 eV on V)", "starting_structure": "a calculated one from the Alexandria database"}, "ground_state": {"method": "r²SCAN+U", "program": "dft", "energy_above_hull_meV_per_atom": 62, "magnetic_order": "antiferromagnetic"}, "notes_on_the_results": {"notes": ["Where the gap without exact exchange is narrow or closed, as it is here, HSE06's electronic permittivity can be far off.", "The remaining notes are on the crystal's structure and ground state.", "The crystal's relaxation began in space group R-3 with 10 atoms in the primitive cell, and didn't keep that symmetry.", "The crystal lies 62 meV per atom above another structure of this formula, a measured one (COD 1532125) in space group C2/c.", "Against the structure on which the magnetic orders were first compared, the lowest one's relaxation strains the crystal by up to 1.1% and shifts atoms by up to 0.05 Å."]}, "run_times": {"this_property": ["HSE06 single point (20 atoms, 36 k-points, spin-polarised): 28 min on 16 vCPUs (Intel Xeon).", "HSE06 DFPT permittivity and Born charges with their ground state (20 atoms, 36 k-points, further k-points of its own for the field's response, spin-polarised): 6.7 min on 32 vCPUs (Intel Xeon).", "Together these used 11 vCPU-hours."]}}